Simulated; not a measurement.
{"formula": "CdCl2", "space_group": "R-3m", "property": "the band gap in LAK, TASK, mTASK or HLE17, semilocal stand-ins for a hybrid", "method": {"name": "a meta-GGA made for gaps, starting from the crystal as relaxed in r²SCAN+rVV10", "program": "VASP 6.6.1", "settings": {"functional": "LAK"}, "run_in": "LAK", "in_general": "Each meta-GGA is self-consistent on the ground state's structure and magnetic order, without spin–orbit coupling. In our tests against measured gaps, mean errors for s–p semiconductors and wide-gap insulators were: TASK +0.1 and −0.5 eV, mTASK +0.4 and +0.5, LAK −0.2 and −2.4, HLE17 −0.3 and −1.7, and r²SCAN −0.6 and −2.5. All were low for oxides with empty d shells, and TASK averaged −0.7 in oxides and fluorides. VASP gives the levels, and our own scripts find the band edges. Any check in GPAW calls Libxc through a wrapper of our own for LAK and HLE17, and makes some of its PAW files afresh."}, "values": {"band_gap_in_LAK_in_eV": 4.44, "excess_of_the_least_direct_gap_over_the_band_gap_in_LAK_in_eV": 0.22}, "structure": {"cell": {"a": 3.833, "c": 17.451}, "sites": [["Cd", "3a", 0, 0, 0], ["Cl", "6c", 0, 0, 0.2511]], "relaxed_in": "r²SCAN+rVV10", "starting_structure": "a measured one from the Crystallography Open Database"}, "notes_on_the_results": {"notes": ["Band gap in LAK, by VASP, on the structure that r²SCAN+rVV10 gave: 4.44 eV, indirect, from the zone-boundary point k = (0, 0.5, 1) to Γ. The least direct gap is 4.65 eV, at Γ. Here k is in the reciprocal axes of the conventional cell.", "Band gap in r²SCAN+rVV10 itself, by our DFT code in the ground state: 4.11 eV, indirect, from the zone-boundary point k = (0, 0.5, 1) to Γ."]}, "run_times": {"this_calculation": ["VASP, LAK ground state and band-edge search (3 atoms, 196 k-points): 76 s on 16 vCPUs (AMD EPYC)."]}}